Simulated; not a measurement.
{"formula": "Cr3NiB2", "space_group": "Fmm2", "property": "Bader charges", "method": {"name": "r²SCAN, with Bader's analysis of the density", "program": "our DFT code", "known_error": "In our tests on over 100 crystals, our DFT code's and VASP's mean charges of an element differed by 0.01 e in the median, and by about 0.3 e at most, in perchlorates, where our DFT code's match a calculation with all the electrons."}, "notes": ["Sites are numbered by element in the order of the structure's list, and are given only where an element's atoms differ by 0.05 e or more.", "A Bader charge is not an oxidation state: in a salt it's usually smaller, and in an alloy it also counts how the atoms share the space.", "Our own script averages the atoms' charges, and gives any maximum of the density on a bond between two like atoms of a non-metal or metalloid to those atoms.", "Electrons between the atoms, as in an electride, count as an atom's unless the density has a maximum there.", "The remaining notes are on the crystal's structure and ground state.", "r²SCAN puts the magnetic metals Cr, Fe and Co too low in energy beside many of their compounds, so one that has been made can seem unstable, most of all where that element is among its competing phases.", "r²SCAN can give a metal moments that are too large, or that the real one lacks, and can choose the wrong order."], "values": {"mean_charges_e": {"Cr": 0.67, "Ni": -0.26, "B": -0.87}, "charges_of_unlike_sites_e": {"Cr1": 0.77, "Cr2": 0.62}, "mean_basin_volumes_Å3": {"Cr": 9.4, "Ni": 10.5, "B": 8.4}}, "structure": {"cell": {"a": 4.214, "b": 7.199, "c": 7.317}, "sites": [["Cr", "4a", 0, 0, 0], ["Cr", "8c", 0, 0.1604, 0.3356], ["Ni", "4a", 0, 0, 0.6662], ["B", "8b", 0.25, 0.25, 0.0852]], "relaxed_in": "r²SCAN", "starting_structure": "a calculated one from the Open Quantum Materials Database"}, "ground_state": {"method": "r²SCAN", "program": "our DFT code", "energy_above_hull_meV_per_atom": 109, "magnetic_order": "antiferromagnetic"}, "run_times": {"this_property": ["Our DFT code, r²SCAN single point with Bader charges (12 atoms, 768 k-points, spin-polarised): 2.8 min on 16 vCPUs (Intel Xeon)."]}}